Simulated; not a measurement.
{"material": "amorphous In₈₅Ge₁₅ oxide", "nominal_atomic_percent": {"Ge": 5.83, "In": 33.01, "O": 61.17}, "how_its_cells_were_made": "The learned potential PET-MAD-S 1.6 cooled 6 melts of about 103 atoms (starting temperature 2900 to 3500 K) at 65 to 210 K/ps, with its pressure corrected to DFT's, to 45% of their starting temperature, and then to 300 K in a few ps. VASP, in r²SCAN+rVV10 without spin, then relaxed each glass's atoms and volume at 0 K. Springs kept the hot anions from pairing. So fast a quench leaves more disorder than a real glass has, and the composition may really crystallise or unmix.", "cells": 6, "density": {"method": "The volume that VASP's r²SCAN+rVV10 gave after the learned potential's quench.", "known_error": "It was 4% from the measured density (root mean square) in 45 oxide glasses and dense films.", "g_per_cm3": 6.53}, "thermal_conductivity": {"method": "Calculated by the harmonic theory of Allen and Feldman, in r²SCAN+rVV10 without spin, by our plane-wave PAW DFT code. That relaxed each cell's atoms again at its volume, to 0.003 eV/Å, and found its force constants by perturbation theory, at 500 eV and Γ. They were interpolated to 4×4×4 wavevectors, with the long-ranged forces of the Born charges. A mode's diffusivity sums its couplings to the others by the heat flux, and we gave that sum's delta function a Gaussian's standard deviation of 0.96 to 0.99 meV, which is four spacings of the lower half of the modes. The modes have Bose–Einstein statistics, and the structure is frozen at every temperature. Anharmonicity, the long free paths of sound waves, any electrons' heat and a film's interfaces are left out.", "known_error": "It usually reads low, and it failed its check on films. For about 55 bulk oxide glasses at room temperature, it gave a median 0.8 of the measured value, and 0.65 to 1.1 for eight in ten. About a quarter of those were measured as diffusivities, which we multiplied by our own heat capacities. For 19 oxide and nitride films the median was 0.8 too, but that range was 0.5 to 1.6, and it predicted the changes between one laboratory's films no better than assuming none. In–Zn and In–Ga–Zn oxides read 0.45 to 0.75, and no oxide of Hf or Zr could be checked. Other temperatures are nearly unchecked, and the cold values can be much lower still, as Si₃N₄'s was at 100 K.", "numerical_tests": "In tests on three to fourteen oxide cells each, other k-points, a higher cutoff or HSE06 moved the value at 300 K by under 2%. Twice the atoms moved Al₂O₃'s by 2%, and SiO₂'s by −1 ± 8%. VASP's force constants, with our own sum, agreed within 3% in two cells.", "at_300_k_w_per_m_k": 0.74, "its_standard_error_over_the_cells": 0.01, "by_cell_at_300_k_w_per_m_k": {"1": 0.758, "2": 0.701, "3": 0.767, "4": 0.719, "5": 0.735, "6": 0.759}, "thermal_diffusivity_at_300_k_mm2_per_s": 0.302, "by_temperature_w_per_m_k": {"100 K": 0.425, "150 K": 0.553, "200 K": 0.64, "250 K": 0.7, "300 K": 0.74, "400 K": 0.788, "500 K": 0.814, "600 K": 0.83}}, "minimum_thermal_conductivity": {"method": "Cahill and Pohl's formula, for comparison, with the speeds of sound from Voigt's averages of VASP's r²SCAN+rVV10 elastic constants. For those a learned potential proposed how the ions follow a strain.", "known_error": "For about 75 oxides and nitrides, the value at 300 K was a median 1.0 times the measured one, and 0.7 to 1.6 for eight in ten. Such cells' Young's moduli average about a fifth under the measured ones, so the speeds are probably a tenth low.", "longitudinal_and_transverse_speeds_km_per_s": [4.99, 2.46], "at_300_k_w_per_m_k": 0.89, "at_high_temperature_w_per_m_k": 0.99}, "thermodynamics": {"method": "Our harmonic sums over the same r²SCAN+rVV10 modes of our DFT code, at constant volume.", "known_error": "They weren't checked against measurements. They leave out anharmonicity, expansion, the glass transition and the configurational entropy.", "heat_capacity_j_per_g_k": {"100 K": 0.17, "150 K": 0.245, "200 K": 0.302, "250 K": 0.344, "300 K": 0.375, "400 K": 0.413, "500 K": 0.434, "600 K": 0.447}, "vibrational_entropy_at_300_k_j_per_k_and_mole_of_atoms": 21.9, "zero_point_energy_mev_per_atom": 63.1}, "vibrations": {"method": "Our sums over the same harmonic r²SCAN+rVV10 modes and Allen–Feldman diffusivities of our DFT code, with the cells pooled. A participation ratio is 1 where all atoms share a mode's energy equally.", "known_error": "They weren't checked against measurements. In four cells of various glasses, VASP's wavenumbers agreed within about 5 cm⁻¹ (root mean square). So small a cell describes the lowest band poorly, and overstates a localised mode's participation ratio.", "columns": ["per cent of the modes", "their mean diffusivity in mm²/s", "per cent of the conductivity at 300 K", "their mean participation ratio at Γ", "per cent of the infrared intensity at Γ, by the Born charges of every cell"], "by_wavenumber_per_cm": {"0 to 50": [2.1, 0.763, 6.8, 0.16, 0.3], "50 to 100": [9.5, 0.458, 18.1, 0.27, 1.3], "100 to 150": [11.9, 0.404, 19.8, 0.32, 2.5], "150 to 200": [10.1, 0.354, 14.3, 0.37, 4.4], "200 to 250": [8.4, 0.25, 8.1, 0.36, 5.5], "250 to 300": [7.2, 0.189, 5.0, 0.33, 7.3], "300 to 350": [6.6, 0.192, 4.4, 0.28, 8.9], "350 to 400": [6.5, 0.244, 5.1, 0.27, 15.7], "400 to 450": [6.4, 0.268, 5.2, 0.27, 14.2], "450 to 500": [6.5, 0.271, 4.9, 0.27, 12.6], "500 to 550": [6.0, 0.235, 3.6, 0.25, 7.1], "550 to 600": [5.5, 0.182, 2.3, 0.2, 4.7], "600 to 650": [4.4, 0.126, 1.2, 0.14, 4.2], "650 to 700": [3.2, 0.095, 0.6, 0.08, 3.6], "700 to 750": [2.6, 0.068, 0.3, 0.06, 3.3], "750 to 800": [1.7, 0.041, 0.1, 0.04, 2.0], "800 to 850": [1.3, 0.037, 0.1, 0.03, 1.9], "850 to 900": [0.3, 0.011, 0.0, 0.02, 0.3], "900 to 950": [0.1, 0.015, 0.0, 0.01, 0.1]}}, "dielectric_response": {"method": "Perturbation theory in r²SCAN+rVV10 by our DFT code, on a shifted 2×2×2 mesh, with the ions' part from the harmonic modes at Γ. One soft mode can dominate that part in a cell, so these are medians over every cell.", "known_error": "These weren't themselves checked against measurements. In 356 oxide cells both constants were a median 2% above those of a method in VASP, whose static constant erred by about 25% against measured oxides. That one was 1.6 to 1.8 times too high for five of nine films with much La or Zr, and only 0.4 to 0.6 of the four highest measured constants, those of Nb₂O₅, SrTa₂O₆, LaLuO₃ and a bismuth borate.", "electronic_dielectric_constant": 4.32, "static_dielectric_constant": 15.8, "mean_born_charges_e": {"Ge": 3.45, "In": 3.27, "O": -2.1}}, "notes_on_the_results": {"remarks": ["1 of the 6 melts showed Bragg peaks at first, and ended amorphous only when cooled again, faster."]}, "run_times": ["r²SCAN+rVV10 relaxation, perturbation theory with a field and Allen–Feldman sums in our DFT code, 6 runs (103 atoms): 727 to 878 s each on 16 vCPUs (AMD EPYC)."]}